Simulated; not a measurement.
{"formula": "Cs2ReI5Br", "space_group": "I4mm", "property": "refractive index and optical absorption", "method": {"name": "r²SCAN+rVV10 by independent particles, moved to HSE06's gap, without excitons, local fields, phonons or spin–orbit coupling", "program": "dft", "known_error": "We have no test on magnets, and in our tests on 54 other crystals with direct gaps over 1.2 eV, it missed the refractive index measured below the gap by 3% on average."}, "notes": ["Spin–orbit coupling, which is left out, may change the gap and this spectrum.", "The onsets share the error of HSE06's gap. In our one test on a magnet of a 4d or 5d metal HSE06's gap was about 2 eV wider than the measured one, and in 44 magnetic insulators of 3d metals it missed by 0.7 eV on average.", "The remaining notes are on the crystal's structure and ground state.", "Without a U, the gap in r²SCAN+rVV10 of a compound with moments on an open d shell can be several times too narrow.", "With spin–orbit coupling a gap in r²SCAN+rVV10 is usually too narrow, so it needn't be nearer the real one than the gap without.", "The magnetic orders were compared without spin–orbit coupling, which is strong on Re, and can change which is lowest.", "r²SCAN+rVV10 can choose the wrong magnetic order, or give one to a crystal that really has none."], "caution": "Some of these results are doubtful; see the notes after them.", "structure": {"cell": {"a": 7.998, "c": 11.273}, "sites": [["Cs", "4b", 0, 0.5, 0], ["Re", "2a", 0, 0, 0.2489], ["I", "2a", 0, 0, 0.4905], ["I", "8c", 0.242, 0.242, 0.2498], ["Br", "2a", 0, 0, 0.024]], "relaxed_in": "r²SCAN+rVV10", "starting_structure": "a calculated one from the Alexandria database"}, "values": {"refractive_index_at_long_wavelengths": 2.18, "electronic_permittivity": 4.76, "refractive_index_at_589_nm": 2.44, "refractive_index_at_589_nm_by_polarisation": {"across c": 2.48, "along c": 2.37}, "birefringence_at_long_wavelengths": 0.07, "birefringence_at_589_nm": 0.123, "abbe_number": null, "onset_of_direct_absorption_at_1_per_μm_eV": 2.42, "onset_above_band_gap_eV": 0.29, "onset_of_direct_absorption_at_10_per_μm_eV": 2.53, "direct_absorption_at_589_nm_per_μm": 0, "efficiency_of_an_ideal_solar_cell_0.5_μm_thick_by_direct_absorption_percent": 14.2}, "ground_state": {"method": "r²SCAN+rVV10", "program": "dft", "energy_above_hull_meV_per_atom": 6, "magnetic_order": "antiferromagnetic"}, "notes_on_the_results": {"notes": ["Every transition is moved up by 0.67 eV, which makes the least direct gap 2.13 eV, as in HSE06. That is also its band gap.", "The transition across r²SCAN+rVV10's least direct gap is forbidden or nearly so: its Kane energy 2|p|²/m is under 0.01 eV. The first transition at that point whose mean Kane energy is 1 eV or more lies 1.52 eV higher.", "Some polarisation reaches 1 per μm at 2.23 eV, and at 2.46 eV all of them do, a spread of 0.22 eV. By axis, it is first reached at 2.45 eV across c and 2.23 eV along c. In between, the strongest absorption falls back to 2.0 per μm, at 2.40 eV.", "Up to 9 eV, the mean ε₂, smoothed by 0.1 eV, has 5 peaks, of which the lowest in energy and the most prominent are 3.7 at 2.7 eV, 3.3 at 3.9 eV, 3.0 at 5.8 eV and 5.8 at 7.7 eV.", "The mean index rises by 0.7436 from 656 to 486 nm, for an Abbe number of 1.9, which doesn't count, since the crystal absorbs at or near those wavelengths.", "Sunlight (AM1.5G) offers 11.9 mA/cm² above the band gap of 2.13 eV, of which a film 500 nm thick on a mirror, with no reflection at its front, absorbs 8.5. With only the radiative loss of a perfect absorber with that gap, a film's efficiency would be 14.2%.", "In a magnet one shift for all transitions is crude, and those within an ion's own shell, which colour many such crystals, are missing. Its magnetic order, with its orbitals, has less symmetry than the given structure, and so adds to any difference between polarisations. Domains, or warmth, would average that part out. If p, d or f levels of Re and I form a band edge, spin–orbit coupling mixes them, which can brighten a weak or forbidden transition, though not one that parity forbids, and can shrink the spread between polarisations.", "The order of its spins splits polarisations that the given structure makes alike, so the spread of the onsets is unsure, and the birefringence may owe something to that order."]}, "run_times": {"this_property": ["HSE06 single point with band energies (18 atoms, 16 k-points, bands at 4 k-points, spin-polarised): 2.3 min on 32 vCPUs (Intel Xeon).", "r²SCAN+rVV10 single point with independent-particle optics (18 atoms, 64 k-points, 255 bands, k·p interpolation between the k-points, spin-polarised): 3.6 min on 16 vCPUs (Intel Xeon).", "r²SCAN+rVV10 single point with independent-particle optics (18 atoms, 64 k-points, 1 k-point for the optics, 42 empty bands, spin-polarised): 1.8 min on 16 vCPUs (Intel Xeon).", "Together these used 2.7 vCPU-hours."]}}